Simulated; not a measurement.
{"formula": "RbRhTeO6", "space_group": "P312", "property": "refractive index and optical absorption", "method": {"name": "r²SCAN by independent particles, moved to HSE06's gap, without excitons, local fields, phonons or spin–orbit coupling", "program": "dft", "known_error": "We have no test on magnets, and in our tests on 54 other crystals with direct gaps over 1.2 eV, it missed the refractive index measured below the gap by 3% on average."}, "notes": ["Spin–orbit coupling, which is left out, may change the gap and this spectrum.", "The onsets share the error of HSE06's gap. In our one test on a magnet of a 4d or 5d metal HSE06's gap was about 2 eV wider than the measured one, and in 44 magnetic insulators of 3d metals it missed by 0.7 eV on average.", "The remaining notes are on the crystal's structure and ground state.", "The magnetic orders were compared without spin–orbit coupling, which is strong on Rh, and can change which is lowest.", "r²SCAN can choose the wrong magnetic order, or give one to a crystal that really has none."], "caution": "Some of these results are doubtful; see the notes after them.", "structure": {"cell": {"a": 5.2, "c": 6.361}, "sites": [["Rb", "1a", 0, 0, 0], ["Rh", "1d", "1/3", "2/3", 0.5], ["Te", "1f", "2/3", "1/3", 0.5], ["O", "6l", 0.3897, 0.0018, 0.6734]], "relaxed_in": "r²SCAN", "starting_structure": "a calculated one from the Alexandria database"}, "values": {"refractive_index_at_long_wavelengths": 2.15, "electronic_permittivity": 4.66, "refractive_index_at_589_nm": 1.99, "refractive_index_at_589_nm_by_polarisation": {"across c": 1.98, "along c": 2.09}, "birefringence_at_long_wavelengths": 0.318, "birefringence_at_589_nm": 0.963, "abbe_number": null, "onset_of_direct_absorption_at_1_per_μm_eV": 1.84, "onset_above_band_gap_eV": 0.1, "onset_of_direct_absorption_at_10_per_μm_eV": 1.9, "direct_absorption_at_589_nm_per_μm": 8.0, "efficiency_of_an_ideal_solar_cell_0.5_μm_thick_by_direct_absorption_percent": 24.0}, "ground_state": {"method": "r²SCAN", "program": "dft", "energy_above_hull_meV_per_atom": 50, "magnetic_order": "antiferromagnetic"}, "notes_on_the_results": {"notes": ["Every transition is moved up by 1.26 eV, which makes the least direct gap 1.83 eV, as in HSE06. The band gap in HSE06 is 1.73 eV, and without phonons nothing is absorbed between the two.", "The transition across r²SCAN's least direct gap is forbidden or nearly so: its Kane energy 2|p|²/m is under 0.01 eV. No transition at that point up to 3.0 eV higher has a mean Kane energy of 1 eV. But absorption is strong just above that gap, so the transition across the least direct gap doesn't describe the edge.", "Some polarisation reaches 1 per μm at 1.83 eV, and at 2.25 eV all of them do, a spread of 0.42 eV. By axis, it is first reached at 1.83 eV across c and 2.25 eV along c.", "Up to 9 eV, the mean ε₂, smoothed by 0.1 eV, has peaks of 2.4 at 2.0 eV, 2.5 at 2.5 eV, 3.6 at 3.3 eV and 5.1 at 6.1 eV.", "Light of 589 nm lies above the direct gap, so the index there is the real part of a complex one, which we haven't tested and which can change fast with the wavelength. The mean index doesn't rise from 656 nm to 486, where it is 2.88 and 2.12, so it has no Abbe number.", "The mean indices, the absorption, its onsets and the efficiency are from n and k averaged over the three principal polarisations, whose permittivities are the eigenvalues of the complex tensor. The electronic permittivity is the mean of those eigenvalues in the static limit, and so needn't be the mean index squared. At 589 nm the three polarisations have indices of 1.46, 2.10 and 2.42, and coefficients 4πk/λ of 16, 0.08 and 8.3 per μm. The calculated state has less symmetry than the space group, so the principal polarisations aren't those that the space group singles out, and this spectrum is that of one domain. A figure across c is from ε averaged over that plane. The onsets that are given for single polarisations are for linear ones, which needn't be these. Where the polarisations differ much, a real film or powder can be far from their mean, depending on its grains' size and orientation.", "Sunlight (AM1.5G) offers 21.5 mA/cm² above the band gap of 1.73 eV, of which a film 500 nm thick on a mirror, with no reflection at its front, absorbs 18.2 by direct transitions. With only the radiative loss of a perfect absorber with that gap, a film's efficiency would be 24.0%. That is as uncertain as the absorption near the edge.", "The shift exceeds the gap that it corrects, so the strength of the absorption near the edge is uncertain. Where that absorption is strong, the index is uncertain too, even at long wavelengths. In a magnet one shift for all transitions is crude, and those within an ion's own shell, which colour many such crystals, are missing. If p, d or f levels of Te form a band edge, spin–orbit coupling mixes them, which can brighten a weak or forbidden transition, though not one that parity forbids, and can shrink the spread between polarisations.", "The order of its spins splits polarisations that the given structure makes alike, so the spread of the onsets is unsure, and the birefringence may owe something to that order.", "HSE06 can hold up moments and open a false gap in a compound of a 4d or 5d metal that is really a metal, as many ruthenates and molybdates are.", "The remaining notes are on the crystal's structure and ground state.", "Without a U, the gap in r²SCAN of a compound with moments on an open d shell can be several times too narrow."]}, "run_times": {"this_property": ["HSE06 single point with band energies (18 atoms, 24 k-points, bands at 5 k-points, spin-polarised): 57 s on 16 vCPUs (AMD EPYC).", "r²SCAN single point with independent-particle optics (18 atoms, 162 k-points, 149 bands, k·p interpolation between the k-points, spin-polarised): 1.8 min on 16 vCPUs (Intel Xeon).", "r²SCAN single point with independent-particle optics (18 atoms, 162 k-points, 1 k-point for the optics, 35 empty bands, spin-polarised): 46 s on 16 vCPUs (Intel Xeon).", "Together these used 57 vCPU-minutes."]}}